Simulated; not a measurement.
{"formula": "C8H12BiCu2I5N4", "space_group": "P-1", "property": "electric field gradients and quadrupole couplings", "method": {"name": "r²SCAN+rVV10", "program": "dft", "known_error": "In our tests on 74 crystals, 83 quadrupole couplings of various elements lay typically 10% from the measured ones, and within 25% four times in five, though small ones can be far off."}, "notes": ["The gradients are for atoms at rest. Vzz is the tensor's principal value of largest size. A coupling is the size of eQVzz/h, for the isotope's tabulated quadrupole moment Q (Stone, IAEA, INDC(NDS)-0833, 2021, and for Bi arXiv:2503.19488). A site's number counts its element's sites in the structure's order. The gradients are calculated with harder PAW data than usual, which can change the gradients at elements other than Bi by about a tenth.", "Spin–orbit coupling is left out, which can move the gradients at and beside Bi and I. In our tests it moved some heavy elements' by next to nothing, and Bi's in Bi₂Se₃ by over half.", "Our tests had no ²H, and no ¹⁴N in a molecule. Where water or a CH₃, NH₃ or NH₄ group turns, a measured coupling is an average, and can be far smaller.", "The remaining notes are on the crystal's structure and ground state.", "r²SCAN binds monovalent Cu in halides too weakly against divalent Cu and the metal, by 0.3 to 0.5 eV for each Cu atom in our tests against measurement. So it makes the real CuCl, CuBr and CuI unstable, and halides with less Cu too stable.", "r²SCAN+rVV10 puts Cu's and Ag's filled d levels too high, so such a compound's gap is typically 0.6 to 1.1 eV too narrow, and can close.", "With spin–orbit coupling a gap in r²SCAN+rVV10 is usually too narrow, so it needn't be nearer the real one than the gap without."], "caution": "Some of these results are doubtful; see the notes after them.", "values": {"sites": {"Bi": {"Vzz_1e21_V_per_m2": 5.42, "asymmetry": 0.47, "Vzz_axis": "at 16° to its shortest bond (to I)", "isotope": "209Bi", "quadrupole_coupling_size_MHz": 55.4, "highest_NQR_line_MHz": 9.06}, "Cu1": {"Vzz_1e21_V_per_m2": -1.67, "asymmetry": 0.71, "isotope": "63Cu", "quadrupole_coupling_size_MHz": 8.86, "highest_NQR_line_MHz": 4.79}, "Cu2": {"Vzz_1e21_V_per_m2": -0.73, "asymmetry": 0.68, "isotope": "63Cu", "quadrupole_coupling_size_MHz": 3.89, "highest_NQR_line_MHz": 2.09}, "C1": {"Vzz_1e21_V_per_m2": 2.23, "asymmetry": 0.16}, "C2": {"Vzz_1e21_V_per_m2": -5.51, "asymmetry": 0.02}, "C3": {"Vzz_1e21_V_per_m2": 2.26, "asymmetry": 0.11}, "C4": {"Vzz_1e21_V_per_m2": 2.22, "asymmetry": 0.09}, "C5": {"Vzz_1e21_V_per_m2": -5.52, "asymmetry": 0.02}, "C6": {"Vzz_1e21_V_per_m2": -5.44, "asymmetry": 0.03}, "C7": {"Vzz_1e21_V_per_m2": 2.24, "asymmetry": 0.04}, "C8": {"Vzz_1e21_V_per_m2": -5.55, "asymmetry": 0.02}, "N1": {"Vzz_1e21_V_per_m2": -5.47, "asymmetry": 0.04, "isotope": "14N", "quadrupole_coupling_size_MHz": 2.71, "highest_NQR_line_MHz": 2.06}, "N2": {"Vzz_1e21_V_per_m2": -5.39, "asymmetry": 0.04, "isotope": "14N", "quadrupole_coupling_size_MHz": 2.67, "highest_NQR_line_MHz": 2.03}, "N3": {"Vzz_1e21_V_per_m2": -5.56, "asymmetry": 0.04, "isotope": "14N", "quadrupole_coupling_size_MHz": 2.75, "highest_NQR_line_MHz": 2.09}, "N4": {"Vzz_1e21_V_per_m2": -5.58, "asymmetry": 0.03, "isotope": "14N", "quadrupole_coupling_size_MHz": 2.76, "highest_NQR_line_MHz": 2.09}, "H1": {"Vzz_1e21_V_per_m2": 2.71, "asymmetry": 0.04, "isotope": "2H", "quadrupole_coupling_size_MHz": 0.187, "highest_NQR_line_MHz": 0.142}, "H2": {"Vzz_1e21_V_per_m2": 2.63, "asymmetry": 0.04, "isotope": "2H", "quadrupole_coupling_size_MHz": 0.182, "highest_NQR_line_MHz": 0.138}, "H3": {"Vzz_1e21_V_per_m2": 2.66, "asymmetry": 0.04, "isotope": "2H", "quadrupole_coupling_size_MHz": 0.184, "highest_NQR_line_MHz": 0.14}, "H4": {"Vzz_1e21_V_per_m2": 2.63, "asymmetry": 0.03, "isotope": "2H", "quadrupole_coupling_size_MHz": 0.182, "highest_NQR_line_MHz": 0.138}, "H5": {"Vzz_1e21_V_per_m2": 2.64, "asymmetry": 0.04, "isotope": "2H", "quadrupole_coupling_size_MHz": 0.182, "highest_NQR_line_MHz": 0.138}, "H6": {"Vzz_1e21_V_per_m2": 2.61, "asymmetry": 0.03, "isotope": "2H", "quadrupole_coupling_size_MHz": 0.181, "highest_NQR_line_MHz": 0.137}, "H7": {"Vzz_1e21_V_per_m2": 2.68, "asymmetry": 0.04, "isotope": "2H", "quadrupole_coupling_size_MHz": 0.185, "highest_NQR_line_MHz": 0.141}, "H8": {"Vzz_1e21_V_per_m2": 2.65, "asymmetry": 0.05, "isotope": "2H", "quadrupole_coupling_size_MHz": 0.183, "highest_NQR_line_MHz": 0.14}, "H9": {"Vzz_1e21_V_per_m2": 2.63, "asymmetry": 0.05, "isotope": "2H", "quadrupole_coupling_size_MHz": 0.181, "highest_NQR_line_MHz": 0.138}, "H10": {"Vzz_1e21_V_per_m2": 2.64, "asymmetry": 0.04, "isotope": "2H", "quadrupole_coupling_size_MHz": 0.183, "highest_NQR_line_MHz": 0.139}, "H11": {"Vzz_1e21_V_per_m2": 2.68, "asymmetry": 0.05, "isotope": "2H", "quadrupole_coupling_size_MHz": 0.185, "highest_NQR_line_MHz": 0.141}, "H12": {"Vzz_1e21_V_per_m2": 2.63, "asymmetry": 0.04, "isotope": "2H", "quadrupole_coupling_size_MHz": 0.182, "highest_NQR_line_MHz": 0.139}, "I1": {"Vzz_1e21_V_per_m2": -25.8, "asymmetry": 0.61, "isotope": "127I", "quadrupole_coupling_size_MHz": 429, "highest_NQR_line_MHz": 121}, "I2": {"Vzz_1e21_V_per_m2": 50.7, "asymmetry": 0.04, "isotope": "127I", "quadrupole_coupling_size_MHz": 843, "highest_NQR_line_MHz": 253}, "I3": {"Vzz_1e21_V_per_m2": -8.14, "asymmetry": 0.44, "isotope": "127I", "quadrupole_coupling_size_MHz": 135, "highest_NQR_line_MHz": 39.2}, "I4": {"Vzz_1e21_V_per_m2": -31.7, "asymmetry": 0.97, "isotope": "127I", "quadrupole_coupling_size_MHz": 528, "highest_NQR_line_MHz": 140}, "I5": {"Vzz_1e21_V_per_m2": 42.5, "asymmetry": 0.59, "isotope": "127I", "quadrupole_coupling_size_MHz": 707, "highest_NQR_line_MHz": 200}}}, "structure": {"cell": {"a": 8.187, "b": 10.737, "c": 12.988, "alpha": 111.68, "beta": 90.55, "gamma": 90.99}, "sites": [["Bi", "2i", 0.1463, 0.3991, 0.3351], ["Cu", "2i", 0.2947, 0.6795, 0.6008], ["Cu", "2i", 0.4907, 0.1751, 0.8086], ["C", "2i", 0.0313, 0.2387, 0.7877], ["C", "2i", 0.1363, 0.7946, 0.1992], ["C", "2i", 0.2266, 0.979, 0.0147], ["C", "2i", 0.2337, 0.0317, 0.4763], ["C", "2i", 0.3181, 0.0449, 0.9547], ["C", "2i", 0.3269, 0.0649, 0.5778], ["C", "2i", 0.3781, 0.6171, 0.9116], ["C", "2i", 0.4057, 0.4763, 0.8821], ["N", "2i", 0.2722, 0.8189, 0.1905], ["N", "2i", 0.3914, 0.0962, 0.9053], ["N", "2i", 0.3985, 0.0941, 0.6605], ["N", "2i", 0.429, 0.3637, 0.859], ["H", "2i", 0.0525, 0.2223, 0.7008], ["H", "2i", 0.0553, 0.3446, 0.8368], ["H", "2i", 0.1145, 0.1775, 0.8141], ["H", "2i", 0.1517, 0.1133, 0.4821], ["H", "2i", 0.1426, 0.0495, 0.0707], ["H", "2i", 0.1577, 0.8935, 0.9562], ["H", "2i", 0.1635, 0.939, 0.461], ["H", "2i", 0.3146, 0.6335, 0.8435], ["H", "2i", 0.3151, 0.0175, 0.4069], ["H", "2i", 0.3097, 0.9445, 0.0642], ["H", "2i", 0.3043, 0.6536, 0.9859], ["H", "2i", 0.4956, 0.6713, 0.9278], ["I", "2i", 0.073, 0.8543, 0.7009], ["I", "2i", 0.105, 0.3775, 0.1021], ["I", "2i", 0.1908, 0.443, 0.5983], ["I", "2i", 0.3345, 0.6616, 0.3986], ["I", "2i", 0.4394, 0.2224, 0.2848]], "relaxed_in": "r²SCAN+rVV10", "starting_structure": "a measured one from the Crystallography Open Database"}, "ground_state": {"method": "r²SCAN+rVV10", "program": "dft", "energy_above_hull_meV_per_atom": 209, "magnetic_order": "none"}, "notes_on_the_results": {"notes": ["By Löwdin's projections, Bi's p orbital along the axis of Vzz holds 0.76 electrons, and the two across it 0.78 each on average. These counts move charge from anions to cations, so they compare only between sites with like neighbours, and to about 0.03 electron. In our tests an imbalance of under 0.2 electron followed the gradient poorly.", "Where the asymmetry is near 1, Vzz's sign and axis say little.", "The remaining notes are on the crystal's structure and ground state.", "Its volume ends 7% smaller than in the measured structure from which it began. The calculation leaves out thermal and zero-point expansion.", "The ground state's band edges weren't searched for again with spin–orbit coupling, so its gap with that may be too wide."]}, "run_times": {"this_property": ["r²SCAN+rVV10 single point with electric field gradients (64 atoms, 36 k-points, 800 eV cutoff): 1.8 min on 16 vCPUs (AMD EPYC).", "r²SCAN+rVV10 single point (64 atoms, 36 k-points): 1.7 min on 16 vCPUs (AMD EPYC).", "Together these used 57 vCPU-minutes."]}}